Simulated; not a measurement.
{"formula": "SrPd4Ga2", "space_group": "P4_2/mnm", "property": "orbital make-up of the electronic states", "method": {"name": "r²SCAN, with Löwdin's projections of the states", "program": "our DFT code", "known_error": "In our tests on 61 crystals, our DFT code and VASP agreed within 0.05 eV on a centre and 1 point on a share nine times in ten, but another choice of orbitals often changes a share by 10 to 60% of itself, and typically moves a centre by 0.1 eV, or by 0.3 for an early metal's d and 0.7 for a metal's p."}, "notes": ["Our DFT code projects the states on free atoms' orbitals, made orthogonal by Löwdin's method, and our own script averages over energy, so counts and shares are approximate.", "A shell's centre is the mean energy of the middle 80% of its filled states, over all its element's atoms, and its marks are the means around their 10% and 90% points. Its count includes its share of the bonds, so a formally empty shell has one too.", "Energies are from the Fermi level, and states are counted down to −12 eV, or −17 for Ga 4s and Ga 4p. A shell may have gaps between its marks, so its centre is a mean and needn't be a level. Weight in a distant band can pull a mark far out, and the centre too.", "Densities of states are of both spins, and are converged to about 5%, except beside narrow peaks and in dips. Those at the Fermi level are averaged over about 0.1 eV, so beside a steep edge they take in its tail.", "The rest of the states lies in shells that aren't named, such as most elements' outer s, or in no orbital, as between the atoms. Most metals' empty p shells aren't projected on, so their neighbours' counts and shares take in part of that weight.", "The empty d shell of Sr is projected on for the shares, and not for the counts.", "The d shell of Sr is wide enough to take in part of the neighbours' states, so its weight at the Fermi level can be too high."], "structure": {"cell": {"a": 7.915, "c": 3.971}, "sites": [["Sr", "2a", 0, 0, 0], ["Pd", "8i", 0.1637, 0.5814, 0], ["Ga", "4f", 0.2739, 0.2739, 0]], "relaxed_in": "r²SCAN", "starting_structure": "a calculated one from the Alexandria database"}, "values": {"filled_shells": {"Pd 4d": {"electrons_per_atom": 9.4, "centre_eV": -2.94, "lower_mark_eV": -4.5, "upper_mark_eV": -1.4}, "Ga 4s": {"electrons_per_atom": 1.3, "centre_eV": -6.6, "lower_mark_eV": -8.0, "upper_mark_eV": -1.4}, "Ga 4p": {"electrons_per_atom": 2.1, "centre_eV": -3.03, "lower_mark_eV": -4.9, "upper_mark_eV": -0.5}}, "states_at_the_fermi_level_per_eV_per_atom": 0.43, "mean_states_per_eV_per_atom_in_ranges_from_the_fermi_level": {"−1.5 to 0 eV": 0.56, "−0.3 to 0 eV": 0.41, "0 to 0.3 eV": 0.37, "0 to 1.5 eV": 0.4}, "shares_at_the_fermi_level_percent": {"Ga 4p": 36, "Pd 4d": 32, "Sr 4d": 13, "Ga 4s": 6, "the rest": 13}, "states_at_the_fermi_level_per_eV_per_atom_of_its_element": {"Sr 4d": 0.38, "Pd 4d": 0.24, "Ga 4s": 0.092, "Ga 4p": 0.54}}, "ground_state": {"method": "r²SCAN", "program": "our DFT code", "energy_above_hull_meV_per_atom": 53, "magnetic_order": "none"}, "notes_on_the_results": {"notes": ["Within 1.5 eV of the Fermi level the density of states, per eV and atom and averaged over about 0.1 eV, is highest (1.53) at the lower end of that range. Within 1.5 eV of the Fermi level it is lowest (0.28) at +0.60 eV."]}, "run_times": {"this_property": ["Our DFT code, r²SCAN single point with density of states, 2 runs (14 atoms, 225 k-points, 1,377-point k-mesh for the density of states): 24 to 55 s each on 16 vCPUs.", "Of these, the runs added for the analysis of the shells (methods run: r²SCAN) used 15 vCPU-minutes.", "Of these, the runs added for the analysis of the Fermi level (methods run: r²SCAN) used 6.4 vCPU-minutes.", "A calculation may also rest on runs that weren't added for it."]}}